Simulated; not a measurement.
{"step": "NH3* → NH2* + H*", "covered_by": "(MeCp)*, 3 in the cell, or 1.6 a nm²", "abbreviations": {"MeCp": "methylcyclopentadienyl, C6H7"}, "face": "Ir(211)", "about": "Part of a network of reactions for the thermal atomic layer deposition of Ir on itself. The slab was cut from the crystal at rev-vdW-DF2's lattice (a = 3.859 Å), and is 8.5 Å thick, with its lowest 50% of atoms held. It has (111) terraces three atoms wide, between (100) steps. In rev-vdW-DF2's tests of this slab with Cl, CO and an adatom, a finer k-mesh than the energies' moved an energy of adsorption by up to 0.008 eV (0.4%), a wider cell (where the site was the same) by 0.009 eV (0.5%), and more held layers by 0.02 eV (1.2%), where the percentages are of those energies' mean size.", "method": "Plane-wave PAW DFT in our DFT code. rev-vdW-DF2 made the structures and vibrations, from starts that learned potentials proposed, and r²SCAN+rVV10, optB88-vdW and RPBE are single points on those structures. optB88-vdW is close kin to rev-vdW-DF2, so their agreement shows little. RPBE has no dispersion, so it binds large fragments too weakly, to the slab and to each other. A star marks what is adsorbed. Energies are electronic, with no zero-point energy unless they say so. PET-MAD ran with D3 dispersion. The slab is Ir120, with its lowest 60 atoms held, in a cell of 1.82 nm² by 25 Å, with a dipole correction. Its k-mesh is 2×2 shifted for structures and 2×2 shifted for energies, which are extrapolated from a Gaussian smearing of 0.2 eV. Each energy had a search for lower electronic states. rev-vdW-DF2's also tested for a magnet, and the other methods have spin only where it found one. In a bond or a structure the slab's atoms are marked (s) and the layer's (l), and z is from the slab's highest atom under the layer alone. Atoms count as bonded within 1.22 times the sum of their covalent radii plus 0.1 Å, and hollows of different stacking aren't told apart. Wavenumbers are with the slab held still, so by the reduced mass the stretch of a bond to one of its atoms is too low, by up to about half where that atom is much the lighter. The layer is held still too, so the stretch of a heavy atom's bond to one of its light atoms can be several times too low. The layer's copies are spectators, and whatever the equation names is added to them. Every structure has that same count, which stay whole on the slab but are arranged anew, and its energy is taken against the layer alone, as its own search arranged it, which needn't be the lowest way. What is added can squeeze the spectators into the rest of a small cell, which can cost more than on a wide face at this coverage. Only a metal atom that is added, bare or in a complex, may bond to spectators, and not if one of its ligands is their like. Any other bond to one counts as another species, and so as another step. Whether such a layer would form, or last at a process's temperature, isn't tested here. Each reactant and product is at its lowest found, in a cell of its own with the whole layer.", "the_layer_alone_in_rev-vdW-DF2": {"copies_by_their_bonds": {"C to 1 Ir (×5)": 2, "C to 1 Ir (×4)": 1}}, "search": "The learned potential PET-MAD began 18 scans and 40 guesses with the bonds half made, tried tops in 112 further arrangements of the spectators, and refined the lowest. DFT tried 3 of its lowest paths, and a lower one may exist. Moves between sites, of the spectators too, are taken to be faster than the step.", "known_errors": ["Against 15 barriers of small molecules on Ru, Rh, Ir and NiAl, derived from measurements (three are those of functionals that match molecular beams, one of them RPBE), the mean absolute error was 0.41 eV (46% of the mean size) in rev-vdW-DF2, 0.50 (55%) in r²SCAN+rVV10, 0.35 (39%) in optB88-vdW and 0.16 (18%) in RPBE. On average rev-vdW-DF2 put the 7 from the gas 0.56 eV (77%) too low, the 5 splittings on the surface 0.29 eV (31%) too low and the 3 recombinations 0.28 eV (22%) too high. In rev-vdW-DF2, 29 differences between them of over 0.2 eV (0.87 on average) were 58% off, and 86% had the right sign. So rev-vdW-DF2 missed our pass mark (0.2 eV and 25%, with differences under 50% off and 85% right in sign). RPBE met it. Trends between faces are barely tested. No measured case had a halogen, a precursor or a large ligand, or was on Mo or a silicide.", "That check is of clean faces. Among spectators only two values were checked, water's binding among O on Ru and CO's barrier to burning among O on Rh (with 0.44 of a layer, against the measured 0.5), and the mean absolute error was 0.18 eV (20% of the mean size) in rev-vdW-DF2, 0.33 (37%) in r²SCAN+rVV10, 0.18 (21%) in optB88-vdW and 0.27 (30%) in RPBE. These are too few for a pass.", "A lower arrangement may exist. A fragment that is no step's reactant has seldom had such a start.", "Of 161 random states and tops on covered faces, a search twice as long from another seed found one lower by over 0.1 eV for 29 (18%), by 1.12 eV at most, and only a higher one for 25. It found one for 1 of the 2 that had none.", "In 14 random cases with no spin in the narrower cells, VASP's r²SCAN+rVV10 gave the saddles' heights over their two ends within 0.008 eV of this program's on average (1.0% of their mean size), and 0.04 eV at worst."], "outcome": "The top is a saddle that was converged on DFT's forces, with a negative curvature along its mode. DFT relaxations from its two sides gave the structures before and after it. Those could stop at 0.05 eV/Å, so either may be a shelf and no true minimum.", "top_above_the_reactants_eV": {"covered": {"rev-vdW-DF2": 0.94, "r²SCAN+rVV10": 1.01, "optB88-vdW": 0.96, "RPBE": 0.94, "range": "0.07 eV, 7% of their mean size (0.07 eV without RPBE)"}, "clean": {"rev-vdW-DF2": 0.92, "r²SCAN+rVV10": 0.9, "optB88-vdW": 0.96, "RPBE": 0.99}}, "top_above_the_free_molecule_eV": {"covered": {"rev-vdW-DF2": -0.24, "r²SCAN+rVV10": -0.33, "optB88-vdW": -0.2, "RPBE": 0.33, "range": "0.66 eV, 240% of their mean size (0.13 eV without RPBE)", "signs": "differ, but only by RPBE's"}, "clean": {"rev-vdW-DF2": -0.54, "r²SCAN+rVV10": -0.73, "optB88-vdW": -0.47, "RPBE": 0.04}}, "top_above_the_products_eV": {"covered": {"rev-vdW-DF2": 1.64, "r²SCAN+rVV10": 1.81, "optB88-vdW": 1.62, "RPBE": 1.59, "range": "0.22 eV, 13% of their mean size (0.19 eV without RPBE)"}, "clean": {"rev-vdW-DF2": 1.53, "r²SCAN+rVV10": 1.61, "optB88-vdW": 1.53, "RPBE": 1.52}}, "reaction_energy_eV": {"covered": {"rev-vdW-DF2": -0.7, "r²SCAN+rVV10": -0.8, "optB88-vdW": -0.66, "RPBE": -0.65, "range": "0.15 eV, 21% of their mean size (0.14 eV without RPBE)", "signs": "agree"}, "clean": {"rev-vdW-DF2": -0.61, "r²SCAN+rVV10": -0.71, "optB88-vdW": -0.57, "RPBE": -0.53}}, "rise_of_the_top_from_the_clean_face_eV": {"rev-vdW-DF2": 0.31, "r²SCAN+rVV10": 0.39, "optB88-vdW": 0.27, "RPBE": 0.29, "range": "0.12 eV, 38% of their mean size (0.12 eV without RPBE)", "signs": "agree"}, "rates": {"about": "By transition-state theory, at kT/h over the highest in free energy of the top and the two sides, with no tunnelling, diffusion or count of equivalent paths. Where two fragments meet, a constant is per site, and is to be multiplied by both coverages. The adsorbate's atoms vibrate harmonically on a rigid slab, with imaginary modes and those under 50 cm⁻¹ raised to that, which understates the entropy of what is loosely bound. They leave out the layer's own vibrations and the entropy of its arrangements.", "°C": [200, 300, 400], "forward": {"rev-vdW-DF2_zero_point_change_to_the_top_eV": -0.23, "rev-vdW-DF2_prefactor_over_the_top_at_300_°C_per_s": "5.9e+12", "log10_rate_constant_per_s": {"rev-vdW-DF2": [5.1, 6.5, 7.5], "r²SCAN+rVV10": [4.4, 5.9, 7.0], "optB88-vdW": [4.9, 6.3, 7.3], "RPBE": [5.1, 6.5, 7.5], "range": [0.7, 0.6, 0.5], "range_without_RPBE": [0.7, 0.6, 0.5]}}, "backward": {"rev-vdW-DF2_zero_point_change_to_the_top_eV": -0.09, "rev-vdW-DF2_prefactor_over_the_top_at_300_°C_per_s": "4.1e+13", "log10_rate_constant_per_s": {"rev-vdW-DF2": [-3.1, -0.1, 2.0], "r²SCAN+rVV10": [-4.9, -1.6, 0.8], "optB88-vdW": [-2.9, 0.1, 2.2], "RPBE": [-2.5, 0.4, 2.4], "range": [2.4, 2.0, 1.6], "range_without_RPBE": [2.0, 1.7, 1.4]}}, "from_the_gas": {"about": "Of an ideal gas that is trapped at every collision, and then either leaves or takes this step, on 15 sites a nm². It assumes a free way to where the path begins, which may be a ready hole in the layer, so the real chance may be orders of magnitude lower.", "collisions_per_site_and_s_at_10_Pa": [20000.0, 18000.0, 16000.0], "log10_chance_per_collision_if_the_way_in_is_free": {"rev-vdW-DF2": [0.0, -0.1, -0.2], "r²SCAN+rVV10": [0.0, 0.0, -0.1], "optB88-vdW": [-0.1, -0.2, -0.4], "RPBE": [-5.0, -4.5, -4.1], "range": [5.0, 4.5, 4.0], "range_without_RPBE": [0.1, 0.2, 0.3]}}}, "in_rev-vdW-DF2": {"apart": {"NH3*": "N to 1 Ir", "H*": "H to 2 Ir", "NH2*": "N to 2 Ir"}, "along_the_path": {"before": {"eV_against_the_top_on_the_structures_mesh": -0.93, "parting_N1–H2_Å": 1.03, "bonded": "N to 1 Ir"}, "top": {"eV_against_the_top_on_the_structures_mesh": 0.0, "parting_N1–H2_Å": 1.58, "bonded": "N to 1 Ir; H to 1 Ir"}, "after": {"eV_against_the_top_on_the_structures_mesh": -1.47, "parting_N1–H2_Å": 3.95, "bonded": "N to 2 Ir; H to 1 Ir"}}, "at_the_top": {"bonds_to_the_slab_Å": {"N1–Ir(s)": [2.03], "H2–Ir(s)": [1.7]}, "own_bonds_Å": {"N1–H3": 1.02, "N1–H4": 1.02}, "bader_charge_e": -0.12, "bader_charges_e": {"N1": -0.95, "H2": 0.09, "H3": 0.38, "H4": 0.37}, "work_function_eV": {"the_layer_alone": 4.12, "with_it": 3.91}, "wavenumbers_cm-1": "964i 67 125 306 488 588 682 770 1429 1466 3350 3474", "to_the_nearest_spectators_Å": ["H4–H(l) 3.42", "H2–H(l) 3.52", "H3–H(l) 4.13"], "structure_Å": "N1 0.00 0.00 1.75; H2 0.33 -1.47 1.29; H3 0.91 0.41 1.97; H4 -0.59 -0.08 2.58; Ir(s) -0.83 0.53 -0.03; Ir(s) -0.35 -2.17 -0.11; H(l) -3.98 -0.53 2.68; H(l) -1.41 -4.41 2.14; H(l) 3.79 3.38 2.11"}}, "notes": ["Some of the clean face's values are from a cell of another width."], "doubts": ["The barrier to getting through the layer from the gas has no estimate here, and may be what limits this step."], "run_times": ["a search for a fragment's layers with the learned potential PET-MAD (224 atoms): 5,634 s on 16 vCPUs (AMD EPYC).", "anneals by molecular dynamics, and relaxations with a learned potential, and not DFT (159 atoms): 67 s on one shared H100.", "relaxations with a learned potential, and not DFT (159 atoms): 1 s on one shared H100.", "rev-vdW-DF2 relaxation of a slab in our DFT code, 4 runs (159 atoms): 487 to 920 s each on 16 vCPUs (AMD EPYC).", "rev-vdW-DF2 single point on a slab in our DFT code, with a search for lower electronic states, 4 runs (159 to 163 atoms): 77 to 684 s each on 16 vCPUs (AMD EPYC, Intel Xeon).", "a search for a fragment's poses with the learned potential PET-MAD (124 atoms): 221 s on 16 vCPUs (Intel Xeon).", "a search for a step's saddles with the learned potential PET-MAD, 2 runs (124 to 163 atoms): 1,460 to 1,741 s each on 16 vCPUs (AMD EPYC).", "a search for a fragment's poses among spectators with the learned potential PET-MAD (163 atoms): 555 s on 16 vCPUs (Intel Xeon).", "rev-vdW-DF2 search for a saddle and its ends in our DFT code, with the learned potential PET-MAD choosing the steps (163 atoms): 3,430 s on 16 vCPUs (Intel Xeon).", "r²SCAN+rVV10 single point on a slab in our DFT code, with a search for lower electronic states, 2 runs (159 to 163 atoms): 339 to 878 s each on 16 vCPUs (AMD EPYC, Intel Xeon).", "optB88-vdW single point on a slab in our DFT code, with a search for lower electronic states, 2 runs (159 to 163 atoms): 87 to 210 s each on 16 vCPUs (AMD EPYC, Intel Xeon).", "RPBE single point on a slab in our DFT code, with a search for lower electronic states, 2 runs (159 to 163 atoms): 82 to 136 s each on 16 vCPUs (AMD EPYC, Intel Xeon).", "rev-vdW-DF2 force constants of an adsorbate by finite differences in our DFT code (163 atoms): 2,077 s on 16 vCPUs (Intel Xeon)."]}